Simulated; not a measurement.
{"material": "amorphous SiO₂/largely crystalline HfO₂ with an oxide layer of 75% Dy and 25% Sn", "family": "dipole layers between amorphous silica and largely crystalline hafnia", "design": {"dopant": "Dy", "codopant": "Sn", "share": 25}, "added_cations_1e14_per_cm2": {"Dy": 5.44, "Sn": 1.81}, "method": "Learned potentials made this structure. NEP89 quenched the two films, and PET-MAD relaxed them, and then, with every mass set to 25 u, melted the middle of the stack at 5000 K, held it at 3200 K for 4.5 ps, cooled it to 1400 K in 9 ps and then to 100 K, and relaxed it. r²SCAN in our DFT code at 500 eV (PAW, Γ point, dipole correction) then relaxed it for up to 12 steps, towards 0.12 eV/Å. Atoms tagged 0 stayed where the potentials put them, and those tagged 2 moved as one body. The undoped stacks' and crystalline oxides' values were calculated beforehand in our DFT code, with the same PAW files. A threshold shift is the vacuum step of a blank, which is the same stack with a layer of HfO₂, less this stack's. The learned potential is poor for open 4f shells, so it melted Y in place of Dy, and only the DFT relaxation tells the two apart. There Dy is trivalent, with its 4f electrons held in the core, so their levels are left out of the gap.", "check_against_measurements": "This method missed its check: for six elements, differences between mean shifts were 0.32 V off, where 0.25 was allowed and predicting no change gives 0.44. That supports a large change's direction, and not its size. The other quantities are unchecked. Measured with Dy alone, in other stacks: about −0.25 V from a 1 nm cap, of which an unknown share reached the interface (Van Elshocht et al., Journal of Vacuum Science and Technology B 27, 209, 2009). No measured shift was compared for Sn.", "limits": "There is no silicon channel, gate metal or fixed charge, and the layer was put at the interface by hand. The potentials have no explicit long-range electrostatics. PET-MAD's energies favour large dipoles more than r²SCAN's do, so it probably exaggerates differences between layers. The slab's free faces can set its gap. The melt's height is fixed by an assumed volume for each oxide, which the added thickness mostly repeats.", "note": "This is one small glass. Its step scatters from glass to glass by 0.6 to 1.2 V, depending on the layer, so only the mean of many is a prediction. A state's shares are as our DFT code divides it among the atoms, and another division would give other shares.", "caution": "Some of these results are doubtful; see the notes after them.", "zero_of_the_shifts": "The blank only adds HfO₂ to HfO₂, which should shift nothing, yet its vacuum step lies 0.26 ± 0.05 V from that of the stack with no layer, for an unknown cause. So the zero of these shifts is unsure by about that much, and those from the blank were mostly more negative than the measured ones. This layer's mean shift is negative from the blank and positive from the stack with no layer, so the calculation doesn't show which way it moves a threshold.", "threshold_shift_of_all_cells_V": {"mean": -0.245, "standard_error": 0.073, "cells": 123, "mean_from_the_stack_with_no_layer": 0.01}, "r2SCAN": {"vacuum_step_hafnia_less_silica_eV": -1.497, "slab_gap_eV": 3.224, "highest_filled_state_shares": {"Si": 0.01, "O": 0.94, "Hf": 0.0, "Dy": 0.05, "Sn": 0.0}, "lowest_empty_state_shares": {"Si": 0.0, "O": 0.4, "Hf": 0.59, "Dy": 0.0, "Sn": 0.0}, "threshold_shift_V": 0.876, "largest_force_left_eV_per_angstrom": 0.084, "dopants": {"Dy": {"effective_coordination_number": 5.29, "oxygen_bond_angstrom": 2.248, "share_of_its_oxygens_on_Si": 0.35, "share_of_its_oxygens_on_Hf": 0.65}, "Sn": {"effective_coordination_number": 4.66, "oxygen_bond_angstrom": 1.993, "share_of_its_oxygens_on_Si": 0.4, "share_of_its_oxygens_on_Hf": 0.6}}, "Si_O_Si_bridges": 42, "oxygens_on_one_Si": 12, "O_O_bonds": 0}, "structure_from_the_learned_potentials": {"cell_angstrom": [10.5, 10.5, 30.0], "elements": "Si O O Si Si O O O O Si O O O Si O Si O Si O O O O Si O Si Si Si Si O O Si O O O Si Si Si Si O O O O Si O O O Si O O O O O O O O Si O O O O O O O O O Si O Si O Si O Si O O O Hf O O Hf O Hf Hf Hf O O Hf Hf O Hf O O O Hf O Hf O O O O O Hf Hf O O Hf O Hf O O O O O O Hf Hf O O Hf O O O O O Hf O Hf O O O Hf O Hf O O O Hf Hf O O Hf O O O O O O Dy O O O O O O Dy Sn O Dy O Dy Dy O O Dy Sn O", "tags": "011110101110101011011100011100110011010010000101001111111101111000100001212211212121211222211211112122212211112111122122121122222212211212112121111111111111111111111", "positions_angstrom": [[6.169, 8.598, 8.747], [0.827, 9.95, 11.833], [9.769, 3.162, 9.97], [9.873, 9.897, 11.18], [2.167, 9.83, 17.852], [3.147, 6.063, 6.988], [2.176, 7.322, 11.738], [7.966, 6.501, 6.244], [5.483, 8.392, 10.189], [7.801, 9.618, 13.5], [9.608, 8.664, 18.472], [3.481, 0.656, 8.408], [8.946, 4.438, 12.091], [1.668, 5.991, 7.678], [6.565, 8.724, 12.803], [1.436, 3.488, 6.379], [3.622, 6.757, 14.12], [2.143, 10.29, 12.713], [7.749, 8.847, 8.938], [2.596, 4.918, 16.675], [5.115, 1.284, 10.42], [3.252, 9.12, 13.003], [9.06, 3.06, 6.724], [9.16, 4.525, 7.369], [2.323, 1.757, 8.595], [10.229, 4.086, 11.212], [8.253, 4.532, 13.536], [1.752, 6.186, 10.689], [2.502, 4.258, 5.366], [5.231, 5.897, 5.588], [8.613, 7.715, 9.726], [9.498, 1.644, 14.296], [0.892, 1.212, 9.117], [1.892, 6.64, 9.158], [6.191, 7.769, 11.515], [2.449, 3.936, 12.301], [6.396, 6.218, 6.732], [3.462, 7.536, 12.74], [6.425, 4.864, 7.669], [9.197, 1.808, 7.758], [2.332, 8.682, 20.947], [5.918, 7.503, 7.588], [6.14, 3.351, 7.092], [2.119, 2.193, 7.043], [5.834, 2.175, 8.162], [2.952, 2.661, 9.801], [3.899, 4.96, 6.015], [4.896, 6.948, 12.07], [10.445, 3.09, 5.784], [4.702, 3.563, 6.343], [7.105, 5.65, 13.743], [2.914, 0.764, 11.693], [0.263, 5.562, 10.8], [10.07, 1.66, 17.917], [9.45, 4.645, 14.676], [3.765, 1.916, 11.036], [3.85, 3.048, 12.206], [9.295, 0.54, 10.165], [7.493, 2.953, 6.21], [2.487, 4.438, 13.818], [7.567, 7.093, 10.871], [9.844, 8.442, 10.453], [1.744, 0.437, 14.113], [9.209, 6.753, 8.576], [0.376, 6.528, 6.757], [5.028, 0.92, 8.826], [8.776, 10.01, 12.318], [9.854, 1.72, 9.24], [5.696, 10.062, 8.326], [9.309, 6.097, 7.127], [1.32, 4.409, 7.739], [7.934, 1.876, 14.526], [7.315, 10.15, 22.816], [6.95, 9.414, 19.059], [2.062, 2.415, 24.582], [5.566, 3.786, 23.107], [1.794, 8.45, 17.172], [1.074, 6.826, 15.137], [3.817, 6.37, 24.21], [2.879, 4.78, 20.573], [2.065, 3.785, 23.109], [6.075, 2.713, 17.229], [9.065, 9.036, 23.109], [5.255, 1.168, 20.477], [5.568, 5.224, 24.633], [7.44, 1.698, 20.551], [1.738, 5.191, 18.6], [7.314, 7.624, 22.625], [0.317, 6.371, 24.21], [0.312, 7.623, 22.625], [9.065, 7.666, 24.583], [5.337, 8.917, 21.051], [1.034, 4.901, 15.265], [5.567, 10.475, 24.632], [3.852, 2.918, 20.258], [1.129, 10.145, 19.129], [1.677, 3.178, 18.945], [8.44, 3.491, 20.699], [2.062, 7.665, 24.585], [7.266, 1.609, 18.598], [2.064, 9.035, 23.111], [7.317, 6.371, 24.209], [3.81, 7.623, 22.626], [5.061, 8.497, 16.324], [0.316, 1.122, 24.207], [0.315, 10.149, 22.819], [0.249, 8.324, 20.087], [8.214, 6.437, 19.853], [3.305, 6.612, 18.71], [0.78, 6.508, 19.768], [0.312, 2.373, 22.623], [1.153, 2.877, 15.735], [9.217, 0.83, 20.262], [0.534, 1.582, 19.588], [7.216, 8.01, 20.452], [9.065, 10.474, 24.633], [3.809, 2.373, 22.624], [7.076, 4.879, 20.07], [0.317, 4.9, 22.82], [2.066, 10.474, 24.633], [2.546, 1.324, 20.502], [5.563, 2.416, 24.578], [4.418, 3.302, 18.456], [3.688, 6.666, 20.62], [2.068, 5.223, 24.634], [3.816, 1.122, 24.208], [9.063, 2.416, 24.579], [3.816, 4.9, 22.819], [5.563, 7.666, 24.581], [9.066, 3.787, 23.107], [6.985, 4.322, 18.207], [7.316, 1.123, 24.206], [3.815, 10.149, 22.819], [7.418, 10.102, 16.634], [3.681, 9.713, 18.596], [5.565, 9.037, 23.108], [3.84, 10.24, 20.548], [7.311, 2.375, 22.622], [5.627, 3.69, 21.003], [8.769, 10.497, 17.985], [9.067, 5.225, 24.633], [9.017, 8.77, 21.064], [7.316, 4.902, 22.817], [4.892, 1.102, 17.165], [5.319, 5.858, 15.892], [2.766, 5.007, 11.131], [10.073, 7.942, 16.243], [2.102, 0.634, 16.916], [7.381, 3.127, 13.611], [0.171, 5.248, 17.267], [10.029, 10.112, 16.357], [4.892, 3.152, 15.63], [7.151, 0.507, 14.088], [6.744, 7.374, 15.298], [5.671, 9.872, 17.532], [8.29, 6.676, 16.542], [4.968, 4.753, 14.187], [5.655, 6.409, 20.462], [3.086, 2.628, 16.752], [3.421, 7.035, 16.31], [8.491, 8.606, 14.53], [7.715, 2.555, 16.024], [8.689, 4.65, 16.845], [0.475, 1.07, 15.495], [0.958, 3.329, 12.006]]}, "structure_after_r2SCAN": {"cell_angstrom": [10.5, 10.5, 30.0], "elements": "Si O O Si Si O O O O Si O O O Si O Si O Si O O O O Si O Si Si Si Si O O Si O O O Si Si Si Si O O O O Si O O O Si O O O O O O O O Si O O O O O O O O O Si O Si O Si O Si O O O Hf O O Hf O Hf Hf Hf O O Hf Hf O Hf O O O Hf O Hf O O O O O Hf Hf O O Hf O Hf O O O O O O Hf Hf O O Hf O O O O O Hf O Hf O O O Hf O Hf O O O Hf Hf O O Hf O O O O O O Dy O O O O O O Dy Sn O Dy O Dy Dy O O Dy Sn O", "tags": "011110101110101011011100011100110011010010000101001111111101111000100001212211212121211222211211112122212211112111122122121122222212211212112121111111111111111111111", "positions_angstrom": [[6.169, 8.598, 8.747], [0.692, 9.931, 11.981], [9.69, 3.166, 9.944], [9.789, 9.86, 11.213], [1.746, 9.531, 17.866], [3.147, 6.063, 6.988], [2.046, 7.326, 11.703], [7.966, 6.501, 6.244], [5.427, 8.361, 10.147], [7.65, 9.403, 13.456], [9.197, 8.263, 18.392], [3.481, 0.656, 8.408], [8.818, 4.38, 12.12], [1.668, 5.991, 7.678], [6.384, 8.576, 12.772], [1.436, 3.488, 6.379], [3.47, 6.621, 14.038], [2.074, 10.245, 12.764], [7.749, 8.847, 8.938], [2.245, 4.512, 16.716], [5.054, 1.273, 10.434], [3.172, 9.055, 13.007], [9.06, 3.06, 6.724], [9.16, 4.525, 7.369], [2.323, 1.757, 8.595], [10.097, 4.07, 11.214], [8.012, 4.362, 13.518], [1.651, 6.157, 10.685], [2.502, 4.258, 5.366], [5.231, 5.897, 5.588], [8.582, 7.692, 9.729], [9.303, 1.395, 14.215], [0.892, 1.212, 9.117], [1.892, 6.64, 9.158], [6.074, 7.662, 11.458], [2.288, 3.856, 12.376], [6.396, 6.218, 6.732], [3.352, 7.467, 12.692], [6.425, 4.864, 7.669], [9.197, 1.808, 7.758], [1.8, 8.205, 20.945], [5.918, 7.503, 7.588], [6.14, 3.351, 7.092], [2.119, 2.193, 7.043], [5.834, 2.175, 8.162], [2.919, 2.658, 9.817], [3.899, 4.96, 6.015], [4.743, 6.864, 11.956], [10.445, 3.09, 5.784], [4.702, 3.563, 6.343], [6.852, 5.463, 13.707], [2.814, 0.718, 11.704], [0.154, 5.534, 10.776], [9.609, 1.284, 17.986], [9.11, 4.415, 14.743], [3.687, 1.874, 11.058], [3.714, 2.996, 12.245], [9.308, 0.551, 10.206], [7.493, 2.953, 6.21], [2.296, 4.201, 13.942], [7.491, 7.044, 10.824], [9.817, 8.417, 10.457], [1.712, 0.385, 14.204], [9.209, 6.753, 8.576], [0.376, 6.528, 6.757], [5.028, 0.92, 8.826], [8.592, 9.854, 12.262], [9.854, 1.72, 9.24], [5.696, 10.062, 8.326], [9.309, 6.097, 7.127], [1.32, 4.409, 7.739], [7.742, 1.652, 14.467], [6.746, 9.434, 22.804], [6.467, 8.961, 19.15], [1.492, 1.698, 24.57], [4.996, 3.07, 23.094], [1.416, 8.206, 17.065], [0.844, 6.483, 15.148], [3.248, 5.653, 24.197], [2.647, 4.5, 20.392], [1.496, 3.068, 23.097], [5.76, 2.273, 17.107], [8.495, 8.32, 23.097], [4.83, 0.539, 20.505], [4.999, 4.508, 24.621], [6.906, 1.07, 20.51], [1.333, 4.819, 18.587], [6.745, 6.908, 22.613], [-0.252, 5.655, 24.197], [-0.257, 6.907, 22.613], [8.496, 6.949, 24.57], [4.695, 8.22, 20.991], [0.662, 4.559, 15.318], [4.998, 9.758, 24.62], [3.293, 2.557, 20.113], [0.676, 9.746, 19.132], [1.064, 2.909, 19.284], [7.966, 2.855, 20.763], [1.493, 6.948, 24.572], [6.737, 1.025, 18.522], [1.495, 8.319, 23.098], [6.748, 5.654, 24.196], [3.241, 6.907, 22.614], [4.58, 8.178, 16.434], [-0.254, 0.405, 24.195], [-0.254, 9.432, 22.807], [-0.243, 7.919, 20.039], [7.747, 5.869, 19.749], [2.829, 6.367, 18.604], [0.301, 6.137, 19.659], [-0.258, 1.656, 22.611], [0.778, 2.565, 15.741], [8.695, 0.223, 20.195], [0.008, 1.193, 19.663], [6.711, 7.419, 20.393], [8.496, 9.758, 24.62], [3.24, 1.656, 22.611], [6.641, 4.3, 20.119], [-0.252, 4.184, 22.807], [1.497, 9.757, 24.621], [2.055, 0.921, 20.458], [4.993, 1.699, 24.566], [3.908, 2.676, 18.312], [3.339, 6.412, 20.473], [1.499, 4.506, 24.622], [3.246, 0.405, 24.195], [8.493, 1.699, 24.566], [3.246, 4.183, 22.807], [4.994, 6.949, 24.568], [8.496, 3.07, 23.095], [6.568, 3.79, 18.243], [6.747, 0.406, 24.193], [3.245, 9.432, 22.807], [6.992, 9.423, 16.648], [3.25, 9.433, 18.629], [4.996, 8.32, 23.096], [3.295, 9.829, 20.617], [6.742, 1.659, 22.61], [5.12, 3.077, 20.946], [8.362, 10.069, 17.944], [8.497, 4.508, 24.62], [8.492, 8.144, 21.046], [6.747, 4.185, 22.805], [4.58, 0.679, 16.8], [5.068, 5.649, 15.89], [2.616, 4.976, 11.252], [9.763, 7.644, 16.139], [1.695, 0.39, 17.0], [7.213, 2.913, 13.552], [-0.231, 4.876, 17.232], [9.634, 9.831, 16.295], [4.726, 2.921, 15.508], [6.977, 0.261, 14.094], [6.382, 7.33, 15.369], [5.234, 9.544, 17.621], [7.934, 6.48, 16.508], [4.784, 4.616, 14.139], [5.251, 5.83, 20.378], [2.855, 2.229, 16.36], [3.024, 6.691, 16.263], [8.303, 8.328, 14.444], [7.466, 2.214, 15.998], [8.22, 4.484, 16.885], [0.179, 0.746, 15.483], [0.798, 3.287, 12.025]]}, "notes_on_the_results": {"known_limit": "Where our DFT code holds a lanthanide's 4f shell in the core, it uses pslibrary's PAW files with an added f projector. That projector was set by agreement with VASP, so a repeat in VASP isn't wholly independent. "}, "run_times": ["melt and quench of 2 cells with the learned potential PET-MAD, 64 runs (165 atoms): 2,145 to 5,283 s each on 4 vCPUs (AMD EPYC, Intel Xeon).", "r²SCAN relaxation in our DFT code, 126 runs (165 atoms): 118 to 1,327 s each on 16 vCPUs (AMD EPYC, Intel Xeon).", "HSE06 single point in our DFT code, 4 runs (165 atoms): 868 to 1,175 s each on 16 vCPUs (AMD EPYC, Intel Xeon)."]}